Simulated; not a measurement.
{"material": "Al0.83Sc0.17N with Y on 2.08% of the cation sites, stress-free", "wanted": "its permittivity, stiffness and piezoelectric constants", "series": ["Wurtzites with 1 Y on cation sites, in a cell of 48 formula units, stress-free: the host changes", "Al0.83Sc0.17N with 1 X on cation sites, in a cell of 48 formula units, stress-free: the element X changes", "Al0.83Sc0.17N with n Y on cation sites, in a cell of 48 formula units, stress-free: the number n changes"], "method": "Plane-wave PAW DFT in our DFT code, at 0 K, in a neutral periodic cell of 48 formula units, Al39Sc8YN48, with a smooth cutoff centred at 570 eV (510 in HSE06). Structures were searched with the learned potential PET-MAD, and relaxed on the forces of r²SCAN+rVV10. The cations are in one fixed quasi-random arrangement. The cell's a and c are relaxed, and it keeps its hexagonal shape. Values in r²SCAN, PBEsol, LDA and HSE06 are each relaxed again in that functional, on its own lattice. Gaps are between the last filled and the first empty level on four k-points that include Γ, after a search for lower electronic states. Optical permittivities and Born charges are by perturbation theory, on k-points that our DFT code refines. The ions' harmonic response, the stiffness and the Berry phases are by finite differences on the k-point (¼, ¼, ¼), and in HSE06 on those four points.", "definitions": "Permittivities are relative and at fixed strain, stiffnesses are at fixed field, and piezoelectric constants are the proper ones. All are those of one domain, with no part from moving walls, hopping defects or a change of phase. Axis 3 is c, from a cation to the anion that it bonds along c, and the tensors are averaged about it. d33f = e33/C33 and e31f = e31 − e33·C13/C33 are a clamped film's, kt² = e33²/(e33² + ε₀·ε33·C33), and the sound speed is the longitudinal one at open circuit. The effective polar frequency is that at which one vibration with all the Born charges' strength would give the ions' part of the permittivity. The shifts are means along axis 3, for a field or a strain along it, and linearity is tested only there. Coordinations are Hoppe's effective ones.", "known_errors": ["Mean errors of r²SCAN+rVV10 against measurements at room temperature, with marks that were set beforehand: undoped wurtzites' stiffness, 5% on 15 values (mark 10%); undoped wurtzites' piezoelectric constants, 17% on 6 values (mark 20%); undoped wurtzites' static permittivity, 8% on 5 values (mark 15%); AlScN's stiffness, 5% on 14 values (mark 10%) and 8% on 6 changes with doping (mark 50%); AlScN's piezoelectric constants e, 10% on 11 values (mark 20%) and 22% on 2 changes with doping (mark 50%); AlScN's piezoelectric constants d, 13% on 7 values (mark 30%); d33 in wurtzite alloys other than AlScN, 57% on 4 values (mark 30%), which misses; their gain in d33, 37% on 6 changes with doping (mark 50%); AlN alloys' coupling, 36% on 7 values (mark 30%) and 65% on 2 changes with doping (mark 50%), which misses; AlN alloys' sound speed, 6% on 5 values (mark 7%) and 20% on 3 changes with doping (mark 50%); AlN alloys' static permittivity, 19% on 8 values (mark 20%); wurtzites' optical permittivity, 12% on 11 values (mark 10%) and 37% on 5 changes with doping (mark 50%), which misses.", "For AlN and its alloys alone, the sizes were off by these amounts: static permittivity −35 to +15% (9 values); constants e −13 to +24% (14 values); constants d −22 to +28% (9 values); coupling −4 to +94% (7 values); stiffness −16 to +14% (19 values); optical permittivity −6 to −3% (3 values).", "Most alloys' measured values are films' or resonators', and laboratories differ by up to about half, so that error may not all be the method's. Strained films, GaN's piezoelectric constants and hosts other than AlN, GaN and ZnO weren't checked against measurements.", "Against denser k-meshes, in three alloys, the semilocal permittivities, stiffnesses and e33 moved by 0.2% at most, and the shears' e by under 2%.", "In 8 polar cells VASP, along our DFT code's patterns of shifts, differed on average by 12.6% in the ions' part of ε33, 1.2% in e33 and 0.3% in C33.", "In 12 nitride alloys, the standard deviation between two or three quasi-random arrangements was 0 to 8% in e33, 1 to 12% in d33f and 0 to 5% in ε33."], "phases": {"wurtzite": {"static_permittivity_33": {"r²SCAN+rVV10": 11.01, "r²SCAN": 11.03, "PBEsol": 11.77, "LDA": 11.52, "HSE06": 10.94}, "static_permittivity_11": {"r²SCAN+rVV10": 8.79, "r²SCAN": 8.83, "PBEsol": 9.33, "LDA": 9.13, "HSE06": 8.67}, "optical_permittivity_33": {"r²SCAN+rVV10": 4.86, "r²SCAN": 4.84, "PBEsol": 5.31, "LDA": 5.23, "HSE06": 4.68}, "optical_permittivity_11": {"r²SCAN+rVV10": 4.67, "r²SCAN": 4.65, "PBEsol": 5.07, "LDA": 5.0, "HSE06": 4.51}, "e33_C_per_m2": {"r²SCAN+rVV10": 1.95, "r²SCAN": 1.88, "PBEsol": 2.04, "LDA": 2.14, "HSE06": 1.97}, "e31_C_per_m2": {"r²SCAN+rVV10": -0.68, "r²SCAN": -0.65, "PBEsol": -0.7, "LDA": -0.74, "HSE06": -0.67}, "e15_C_per_m2": {"r²SCAN+rVV10": -0.32, "r²SCAN": -0.3, "PBEsol": -0.33, "LDA": -0.35, "HSE06": -0.31}, "d33_pm_per_V": {"r²SCAN+rVV10": 10.7, "r²SCAN": 10.2, "PBEsol": 12.9, "LDA": 13.3, "HSE06": 11.0}, "d31_pm_per_V": {"r²SCAN+rVV10": -4.2, "r²SCAN": -4.0, "PBEsol": -5.0, "LDA": -5.2, "HSE06": -4.2}, "d15_pm_per_V": {"r²SCAN+rVV10": -3.1, "r²SCAN": -2.9, "PBEsol": -3.4, "LDA": -3.5, "HSE06": -3.0}, "d33f_pm_per_V": {"r²SCAN+rVV10": 6.97, "r²SCAN": 6.71, "PBEsol": 8.01, "LDA": 8.13, "HSE06": 7.11}, "e31f_C_per_m2": {"r²SCAN+rVV10": -1.56, "r²SCAN": -1.48, "PBEsol": -1.7, "LDA": -1.81, "HSE06": -1.57}, "thickness_coupling_kt2_percent": {"r²SCAN+rVV10": 12.2, "r²SCAN": 11.5, "PBEsol": 13.6, "LDA": 14.6, "HSE06": 12.6}, "C33_GPa": {"r²SCAN+rVV10": 280, "r²SCAN": 281, "PBEsol": 255, "LDA": 263, "HSE06": 277}, "C11_GPa": {"r²SCAN+rVV10": 341, "r²SCAN": 340, "PBEsol": 320, "LDA": 335, "HSE06": 343}, "C12_GPa": {"r²SCAN+rVV10": 145, "r²SCAN": 141, "PBEsol": 141, "LDA": 150, "HSE06": 144}, "C13_GPa": {"r²SCAN+rVV10": 126, "r²SCAN": 123, "PBEsol": 124, "LDA": 132, "HSE06": 126}, "C44_GPa": {"r²SCAN+rVV10": 104, "r²SCAN": 104, "PBEsol": 96, "LDA": 100, "HSE06": 106}, "sound_speed_along_c_km_per_s": {"r²SCAN+rVV10": 9.69, "r²SCAN": 9.69, "PBEsol": 9.34, "LDA": 9.44, "HSE06": 9.67}, "gap_eV": {"r²SCAN+rVV10": 4.21, "r²SCAN": 4.23, "PBEsol": 3.7, "LDA": 3.71, "HSE06": 5.08}, "lattice_constants_A": {"r²SCAN+rVV10": [3.192, 5.022], "r²SCAN": [3.196, 5.032], "PBEsol": [3.199, 5.02], "LDA": [3.175, 4.976], "HSE06": [3.194, 5.018]}, "what_explains_them_in_r²SCAN+rVV10": {"c_over_a": 1.573, "mean_u": 0.3867, "least_and_most_buckling_of_a_column_A": [0.36, 0.64], "volume_per_cation_site_A3": 22.16, "density_g_per_cm3": 3.393, "by_element": {"Al": {"coordination": 4.0, "bond_A": 1.901, "bader_charge_e": 2.5, "born_charge_11_33_e": [2.59, 2.73], "shift_against_N_pm_per_MV_per_cm": 0.24, "shift_against_N_pm_per_percent_of_strain": 0.94}, "Y": {"coordination": 4.0, "bond_A": 2.169, "bader_charge_e": 1.95, "born_charge_11_33_e": [3.22, 3.22], "shift_against_N_pm_per_MV_per_cm": 0.31, "shift_against_N_pm_per_percent_of_strain": 2.11}, "Sc": {"coordination": 4.0, "bond_A": 2.063, "bader_charge_e": 1.88, "born_charge_11_33_e": [2.97, 3.2], "shift_against_N_pm_per_MV_per_cm": 0.38, "shift_against_N_pm_per_percent_of_strain": 2.27}, "N": {"coordination": 3.8, "bond_A": 1.92, "bader_charge_e": -2.38, "born_charge_11_33_e": [-2.66, -2.81]}}, "largest_shear_stress_that_the_held_shape_leaves_GPa": 0.2, "effective_polar_frequency_11_33_per_cm": [634, 548], "ions'_part_of_the_permittivity_33": {"linear": 6.15, "between fields of ±1 MV/cm": 6.14}, "with_the_ions_clamped": {"e33_C_per_m2": -0.5, "C33_GPa": 406}, "ions'_part_of_e33_C_per_m2": {"linear": 2.45, "between strains of ±0.5%": 2.45}}}}, "changes": {"from": "AlN with Sc on 16.7% of the cation sites, stress-free", "the wurtzite phase's static permittivity along c": {"r²SCAN+rVV10": 0.09, "r²SCAN": 0.09, "PBEsol": 0.11, "LDA": 0.11, "HSE06": 0.08, "methods_agree_on_the_sign": "yes"}, "the wurtzite phase's e33, in C/m²": {"r²SCAN+rVV10": -0.04, "r²SCAN": -0.04, "PBEsol": -0.04, "LDA": -0.04, "HSE06": -0.04, "methods_agree_on_the_sign": "yes"}, "the wurtzite phase's d33 with its plane clamped, in pm/V": {"r²SCAN+rVV10": -0.01, "r²SCAN": 0.0, "PBEsol": 0.02, "LDA": 0.03, "HSE06": 0.0, "methods_agree_on_the_sign": "too close to tell"}, "the wurtzite phase's thickness coupling kt², in %": {"r²SCAN+rVV10": -0.4, "r²SCAN": -0.3, "PBEsol": -0.2, "LDA": -0.3, "HSE06": -0.3, "methods_agree_on_the_sign": "yes"}, "the wurtzite phase's C33, in GPa": {"r²SCAN+rVV10": -5, "r²SCAN": -6, "PBEsol": -5, "LDA": -6, "HSE06": -6, "methods_agree_on_the_sign": "yes"}}, "r²SCAN+rVV10_structure_of_the_wurtzite_phase": {"cell_A": [[9.576, 0.0, 0.0], [0.0, 11.058, 0.0], [0.0, 0.0, 10.045]], "fractional_positions": {"Al": "0.0021 0.0014 0.0010; 0.1658 0.2467 0.9997; 0.9997 0.1627 0.2499; 0.1628 0.4031 0.2489; 0.9955 0.0002 0.5005; 0.1607 0.2492 0.5008; 0.9987 0.1664 0.7504; 0.1639 0.4099 0.7528; 0.0035 0.4950 0.9924; 0.1669 0.7560 0.9947; 0.1645 0.9253 0.2483; 0.9963 0.4967 0.5129; 0.1599 0.7555 0.5106; 0.9976 0.6667 0.7523; 0.1620 0.9230 0.7539; 0.3309 0.0008 0.0026; 0.4997 0.2509 0.0027; 0.3335 0.1712 0.2485; 0.5029 0.4085 0.2508; 0.5042 0.2467 0.4983; 0.3318 0.1626 0.7518; 0.3306 0.4932 0.0083; 0.4986 0.7521 0.9969; 0.5030 0.9243 0.2521; 0.5076 0.7542 0.5055; 0.4998 0.9193 0.7498; 0.8337 0.2490 0.9972; 0.6669 0.1641 0.2537; 0.6720 0.9995 0.5029; 0.8341 0.2489 0.5041; 0.6680 0.1658 0.7478; 0.8353 0.4159 0.7534; 0.6641 0.4994 0.9975; 0.8355 0.7532 0.9931; 0.8325 0.9243 0.2529; 0.6742 0.5008 0.5059; 0.8333 0.7507 0.5119; 0.6722 0.6703 0.7528; 0.8386 0.9179 0.7490", "Y": "0.0019 0.6681 0.2479", "Sc": "0.3317 0.0015 0.4918; 0.5013 0.4107 0.7455; 0.3356 0.6729 0.2401; 0.3293 0.4965 0.4842; 0.3322 0.6678 0.7468; 0.6679 0.0006 0.9944; 0.8326 0.4077 0.2458; 0.6643 0.6726 0.2450", "N": "0.9990 0.0021 0.1912; 0.1649 0.2419 0.1892; 0.9973 0.1644 0.4417; 0.1451 0.4087 0.4375; 0.9992 0.0038 0.6900; 0.1650 0.2458 0.6922; 0.9996 0.1664 0.9402; 0.1693 0.4110 0.9415; 0.0114 0.4824 0.1767; 0.1747 0.7724 0.1783; 0.9985 0.6635 0.4696; 0.1498 0.9126 0.4367; 0.0014 0.4974 0.7030; 0.1530 0.7608 0.6991; 0.0018 0.6647 0.9463; 0.1663 0.9221 0.9424; 0.3345 0.0060 0.1991; 0.5028 0.2456 0.1930; 0.3316 0.1833 0.4367; 0.5190 0.4103 0.4434; 0.3305 0.9982 0.6983; 0.4989 0.2322 0.6857; 0.3341 0.1665 0.9438; 0.4963 0.4162 0.9520; 0.3312 0.4828 0.2038; 0.5006 0.7699 0.1822; 0.3325 0.6840 0.4555; 0.5151 0.9142 0.4410; 0.3201 0.4914 0.6884; 0.5144 0.7573 0.6933; 0.3324 0.6613 0.9597; 0.4862 0.9129 0.9372; 0.6666 0.0038 0.2012; 0.8325 0.2319 0.1859; 0.6704 0.1646 0.4446; 0.8348 0.4152 0.4550; 0.6703 0.9998 0.6971; 0.8336 0.2501 0.6940; 0.6650 0.1801 0.9353; 0.8325 0.4161 0.9444; 0.6550 0.4953 0.1842; 0.8262 0.7711 0.1780; 0.6703 0.6663 0.4539; 0.8340 0.9145 0.4454; 0.6797 0.5071 0.6952; 0.8349 0.7527 0.7002; 0.6665 0.6677 0.9442; 0.8484 0.9143 0.9348"}}, "run_times": ["one phase's search with PET-MAD, and its r²SCAN+rVV10 relaxations in our DFT code (96 atoms): 139 s on 4 vCPUs (AMD EPYC).", "one phase's search with PET-MAD, and its r²SCAN+rVV10 relaxations in our DFT code (96 atoms): 120 s on 8 vCPUs (AMD EPYC).", "r²SCAN+rVV10 relaxations and responses to fields and strains, for 1 phase, in our DFT code (96 atoms): 981 s on 8 vCPUs (AMD EPYC).", "the phases relaxed again in r²SCAN, in our DFT code, with steps from PET-MAD (96 atoms): 40 s on 4 vCPUs (AMD EPYC).", "r²SCAN relaxations and responses to fields and strains, for 1 phase, in our DFT code (96 atoms): 486 s on 8 vCPUs (AMD EPYC).", "the phases relaxed again in PBEsol, in our DFT code, with steps from PET-MAD (96 atoms): 31 s on 4 vCPUs (AMD EPYC).", "PBEsol relaxations and responses to fields and strains, for 1 phase, in our DFT code (96 atoms): 314 s on 8 vCPUs (AMD EPYC).", "the phases relaxed again in LDA, in our DFT code, with steps from PET-MAD (96 atoms): 42 s on 4 vCPUs (AMD EPYC).", "LDA relaxations and responses to fields and strains, for 1 phase, in our DFT code (96 atoms): 243 s on 8 vCPUs (AMD EPYC).", "HSE06 relaxations and responses to fields and strains, for 1 phase, in our DFT code (96 atoms): 134 s on one H200."]}